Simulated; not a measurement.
{"formula": "Li2CrV3O8", "space_group": "C2/c", "property": "a calculation that gave no result", "of": {"calculation": "magnetocrystalline anisotropy", "settings": {"functional": "r2SCAN", "self-consistent": false}}, "method": {"name": "magnetocrystalline anisotropy, for the crystal as relaxed in r²SCAN+U (U = 1 eV on Cr and 1 eV on V)", "program": "dft"}, "notes": ["The remaining notes are on the crystal's structure and ground state.", "In our tests on oxides, the gap in r²SCAN with a U missed measured ones by 0.5 eV on average, and was about as often too wide as too narrow.", "r²SCAN+U can choose the wrong magnetic order, or give one to a crystal that really has none."], "structure": {"cell": {"a": 10.05, "b": 5.956, "c": 9.904, "beta": 107.59}, "sites": [["Li", "8f", 0.1857, 0.2499, 0.3109], ["Cr", "4c", 0.25, 0.25, 0], ["V", "4a", 0, 0, 0], ["V", "4b", 0, 0.5, 0], ["V", "4e", 0, 0.7589, 0.25], ["O", "8f", 0.1071, 0.2579, 0.6225], ["O", "8f", 0.1119, 0.2511, 0.1065], ["O", "8f", 0.1174, 0.4767, 0.8841], ["O", "8f", 0.1208, 0.0267, 0.8772]], "relaxed_in": "r²SCAN+U (U = 1 eV on Cr and 1 eV on V)", "starting_structure": "a calculated one from the Materials Project"}, "ground_state": {"method": "r²SCAN+U", "program": "dft", "energy_above_hull_meV_per_atom": 22, "magnetic_order": "ferrimagnetic"}, "notes_on_the_results": {"notes": ["The anisotropy is not settled, since the spins' response to spin–orbit coupling comes out unstable. An unstable response may be the method's fault, or the calculated collinear order may be no minimum."]}, "run_times": {"this_calculation": ["r²SCAN single point with force-theorem magnetic anisotropy, stopped by an error, 3 runs (28 atoms, 64 k-points, spin-polarised): 31 s to 2.0 min each on 16 vCPUs, summing to 3.2 min."]}}